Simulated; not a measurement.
{"material": "Two layers of ZrSSe (S–Zr–Se from the bottom), antiparallel", "series": ["One layer on ZrSSe (S–Zr–Se from the bottom), antiparallel, on a common lattice: the upper layer changes", "ZrSSe (S–Zr–Se from the bottom) on one layer, antiparallel, on a common lattice: the lower layer changes"], "method": "Plane-wave PAW DFT in VASP, with static nuclei and a dipole correction, for a free-standing stack. It's relaxed in r²SCAN+rVV10 at 380 eV and 12×12 k-points, and again in each of rev-vdW-DF2, optB86b-vdW and LDA, on that method's own lattice. The lattice is the lone layer's. HSE06-D3(BJ) gives single points on the r²SCAN+rVV10 structures, at 350 eV and 9×9 k-points. Levels are generalised Kohn–Sham ones, on the mesh and the lines of symmetry, or for HSE06 on its mesh and at the main method's edges and valleys. Spin–orbit coupling is left out unless it's named, and starts with spin were tried in r²SCAN+rVV10. Each layer's type of structure is assumed, and it may never have been made in that form. The whole upper layer is shifted along the cell's long diagonal, and at each shift only its mean place in the plane is held. Each stacking keeps its symmetry, which in the hollows is threefold. Barriers and stresses are read from a Fourier series through those energies and slopes. Real bilayers switch by moving their walls, so the barrier gives no coercive field. The FFT grids are set by hand, so that compared runs share them, and VASP warns wherever one is under its accurate size.", "definitions": "In the eclipsed stacking the facing anions lie over each other, and the hollow ones are a third and two thirds of the cell's long diagonal from it. A stacking's letters are its planes' sites from the bottom, with capitals for the anions and a space between layers. Two layers are parallel if the sites run the same way from the first plane of each to its second. The binding energy is against the layers alone on the same lattice, per area of one interface, and a spacing is between the facing planes of atoms. The potential's step is the electrostatic potential in the vacuum above less that below, and so is positive where the dipole points up. An electron's vacuum level is that much higher below than above. The polarisation is the dipole per area, which is ε₀ times the step. The moved electrons are those that cross the middle of a gap as the layers are put together.", "known_errors": ["Against measurements, r²SCAN+rVV10's mean absolute error, as a share of their mean, is 16% for the steps of BN's and four dichalcogenides' parallel stacks of 2 to 6 layers (chiefly Wang et al., arXiv:2108.07659, and Cao et al., arXiv:2407.20303; 14 values, mostly too low; 18% in changes between like cases, with 13 of 16 the right way; mark met); 2.8% for a BN bilayer's steps up to 1.7 GPa (arXiv:2609.30491; 5 values, mostly too high; 13% in changes between like cases, with 10 of 10 the right way; mark met); 6% for the splittings at K between the layers of WSe₂ (2 values; 36% in changes between like cases, with 1 of 1 the right way; mark met); 7% for bilayers' shear modes (10 values, mostly too low; 29% in changes between like cases, with 4 of 4 the right way; mark met); 6% for their breathing modes (7 values, mostly too low; 48% in changes between like cases, with 5 of 5 the right way; mark met); 51% for a shear wall's width in WS₂ (Weston et al., arXiv:1911.12664, who don't define it; 1 value, too high; mark missed); 0.3% for hexagonal layers' lattice constants, against their bulk crystals' (11 values, mostly too high; 2.2% in changes between like cases, with 53 of 53 the right way; mark met); 1.6% for the distances between layers' middles, against their bulk crystals' (13 values, mostly too high; 3.4% in changes between like cases, with 67 of 67 the right way; mark met). The marks are our own, and were set beforehand.", "Barriers and binding energies weren't checked against measurements. In an early sample of these bilayers, the bridge's energy differs from the RPA's by 6% (40 cases, and 30% at worst) in r²SCAN+rVV10, and by 77% (40 cases, mostly above, and 124% at worst) in HSE06-D3(BJ). Neither the RPA nor HSE06-D3(BJ) has its own spacings, on which that energy depends steeply.", "The LDA has no long-range dispersion. Its binding energies in an early sample of bilayers differ from r²SCAN+rVV10's by 34% (144 cases, mostly below, and 50% at worst).", "In an early sample, Quantum ESPRESSO differs from VASP by 7% (47 cases, mostly below, and at worst −9.9 against +1.9 mV) in the step, and 11% (56 cases, mostly below, and 18% at worst) in the bridge's energy. Each such percentage is the sum of the differences' sizes over the sum of the values'. A later case can differ by more than the sample's worst.", "A Janus layer's own step differs between the codes through Quantum ESPRESSO's potentials, which were made for PBE. In one MoSSe layer its step is 11% under VASP's with PseudoDojo's and 5% over with SG15's, while harder potentials move VASP's by under 2%.", "Band edges and gaps weren't checked against measurements. These methods' gaps, HSE06's included, are usually under a free layer's quasiparticle gap."], "layers_from_the_bottom": [{"layer": "ZrSSe (S–Zr–Se from the bottom)", "structure": "octahedral (T)", "r²SCAN+rVV10": {"own_lattice_constant_A": 3.733, "strain_percent": 0.0, "size_of_its_own_step_V": 0.072}}], "symmetry": "The two hollow stackings aren't related by symmetry, so they can differ in energy, and their dipoles needn't be opposite.", "lattice_constant_A": {"r²SCAN+rVV10": 3.733, "rev-vdW-DF2": 3.713, "optB86b-vdW": 3.708, "LDA": 3.657}, "binding_energy_in_the_lower_hollow_meV_per_A2": {"r²SCAN+rVV10": 16.24, "LDA": 11.62}, "stackings": {"first hollow": {"sites": "AbC AcB", "spacing_A": {"r²SCAN+rVV10": 3.12, "rev-vdW-DF2": 3.038, "optB86b-vdW": 3.045, "LDA": 2.898}, "potential's_step_mV": {"r²SCAN+rVV10": -88.5, "rev-vdW-DF2": -4.7, "optB86b-vdW": 7.0, "LDA": -26.7, "HSE06-D3(BJ)": -81.6}, "upward_force_left_on_the_upper_layer_eV_per_A_per_cell": {"HSE06-D3(BJ)": -0.12}, "electrons_moved_up_1e12_per_cm2": {"r²SCAN+rVV10": [-0.93]}, "shear_mode_of_rigid_layers_per_cm": {"r²SCAN+rVV10": 14.5, "rev-vdW-DF2": 14.4, "optB86b-vdW": 14.3, "LDA": 14.1}, "breathing_mode_of_rigid_layers_per_cm": {"r²SCAN+rVV10": 33.4, "rev-vdW-DF2": 34.3, "optB86b-vdW": 34.0, "LDA": 36.1}, "gap_eV": {"r²SCAN+rVV10": 1.01, "rev-vdW-DF2": 0.585, "rev-vdW-DF2 with spin–orbit coupling": 0.469, "optB86b-vdW": 0.579, "LDA": 0.406, "HSE06": 1.411}, "valence_and_conduction_edges_against_the_vacuum_above_eV": {"r²SCAN+rVV10": [-6.252, -5.242], "rev-vdW-DF2": [-5.978, -5.393], "rev-vdW-DF2 with spin–orbit coupling": [-5.857, -5.388], "optB86b-vdW": [-5.93, -5.351], "LDA": [-5.898, -5.493], "HSE06": [-6.471, -5.06]}, "their_places": {"r²SCAN+rVV10": ["Γ, with 25% and 75% on the layers from the bottom", "M, with 70% and 30% on the layers from the bottom"], "rev-vdW-DF2 with spin–orbit coupling": ["Γ, with 58% and 42% on the layers from the bottom", "M, with 17% and 83% on the layers from the bottom"], "HSE06": ["Γ, with 26% and 74% on the layers from the bottom", "M, with 68% and 32% on the layers from the bottom"]}}, "second hollow": {"sites": "AbC BaC", "energy_over_the_first_hollow_meV_per_cell": {"r²SCAN+rVV10": -2.36, "optB86b-vdW": -3.58, "LDA": -5.25, "HSE06-D3(BJ)": -1.59}, "spacing_A": {"r²SCAN+rVV10": 3.118, "rev-vdW-DF2": 3.036, "optB86b-vdW": 3.042, "LDA": 2.899}, "potential's_step_mV": {"r²SCAN+rVV10": -166.4, "rev-vdW-DF2": -118.4, "optB86b-vdW": -105.6, "LDA": -186.9, "HSE06-D3(BJ)": -142.2}, "upward_force_left_on_the_upper_layer_eV_per_A_per_cell": {"HSE06-D3(BJ)": -0.118}, "electrons_moved_up_1e12_per_cm2": {"r²SCAN+rVV10": [0.91]}, "shear_mode_of_rigid_layers_per_cm": {"r²SCAN+rVV10": 14.9, "rev-vdW-DF2": 15.0, "optB86b-vdW": 14.9, "LDA": 14.8}, "breathing_mode_of_rigid_layers_per_cm": {"r²SCAN+rVV10": 34.4, "rev-vdW-DF2": 35.6, "optB86b-vdW": 35.2, "LDA": 38.1}, "gap_eV": {"r²SCAN+rVV10": 0.965, "rev-vdW-DF2": 0.559, "rev-vdW-DF2 with spin–orbit coupling": 0.449, "optB86b-vdW": 0.558, "LDA": 0.36, "HSE06": 1.384}, "valence_and_conduction_edges_against_the_vacuum_above_eV": {"r²SCAN+rVV10": [-6.265, -5.3], "rev-vdW-DF2": [-6.011, -5.452], "rev-vdW-DF2 with spin–orbit coupling": [-5.892, -5.443], "optB86b-vdW": [-5.965, -5.406], "LDA": [-5.942, -5.582], "HSE06": [-6.482, -5.098]}, "their_places": {"r²SCAN+rVV10": ["Γ, with 10% and 90% on the layers from the bottom", "M, with 100% and 0% on the layers from the bottom"], "rev-vdW-DF2 with spin–orbit coupling": ["Γ, with 17% and 83% on the layers from the bottom", "M, with 99% and 1% on the layers from the bottom"], "HSE06": ["Γ, with 13% and 87% on the layers from the bottom", "M, with 100% and 0% on the layers from the bottom"]}}, "bridge": {"sites": "midway between the hollows", "energy_over_the_first_hollow_meV_per_cell": {"r²SCAN+rVV10": 11.2, "LDA": 8.49, "HSE06-D3(BJ)": 20.38}, "spacing_A": {"r²SCAN+rVV10": 3.211, "LDA": 2.979}, "potential's_step_mV": {"r²SCAN+rVV10": -131.5, "LDA": -124.9, "HSE06-D3(BJ)": -113.0}, "upward_force_left_on_the_upper_layer_eV_per_A_per_cell": {"HSE06-D3(BJ)": -0.117}}, "eclipsed": {"sites": "AbC CbA", "energy_over_the_first_hollow_meV_per_cell": {"r²SCAN+rVV10": 63.57, "optB86b-vdW": 61.85, "LDA": 48.66, "HSE06-D3(BJ)": 105.58}, "spacing_A": {"r²SCAN+rVV10": 3.63, "rev-vdW-DF2": 3.517, "optB86b-vdW": 3.52, "LDA": 3.376}, "potential's_step_mV": {"r²SCAN+rVV10": -159.4, "rev-vdW-DF2": -130.1, "optB86b-vdW": -116.7, "LDA": -206.9, "HSE06-D3(BJ)": -131.3}, "upward_force_left_on_the_upper_layer_eV_per_A_per_cell": {"HSE06-D3(BJ)": -0.101}}}, "sliding_between_the_hollows": {"change_in_the_step_from_the_first_to_the_second_mV": {"r²SCAN+rVV10": -77.9, "rev-vdW-DF2": -113.7, "optB86b-vdW": -112.6, "LDA": -160.2, "HSE06-D3(BJ)": -60.6}, "half_the_change_in_polarisation_pC_per_m": {"r²SCAN+rVV10": 0.345, "rev-vdW-DF2": 0.503, "optB86b-vdW": 0.499, "LDA": 0.709, "HSE06-D3(BJ)": 0.268}, "methods_agree_on_that_change's_sign": "yes", "methods_agree_on_the_lower_hollow": "yes", "barrier_from_the_lower_hollow_meV_per_cell": {"r²SCAN+rVV10": 13.59, "LDA": 13.97}, "barrier_from_the_lower_hollow_meV_per_A2": {"r²SCAN+rVV10": 1.126, "LDA": 1.206}, "barrier_from_the_higher_hollow_meV_per_cell": {"r²SCAN+rVV10": 11.24, "LDA": 8.73}, "largest_shear_stress_out_of_the_lower_hollow_MPa": {"r²SCAN+rVV10": 254.0, "optB86b-vdW": 263.0, "LDA": 261.0}}, "r²SCAN+rVV10_along_the_long_diagonal": {"shift_from_the_eclipsed_stacking_A": [0.0, 1.078, 2.155, 2.694, 3.233, 3.772, 4.311, 5.388], "energy_meV_per_cell": [63.57, 38.0, 0.0, 6.67, 11.2, 4.97, -2.36, 37.36], "spacing_A": [3.63, 3.409, 3.12, 3.17, 3.211, 3.167, 3.118, 3.407], "potential's_step_mV": [-159.4, -138.2, -88.5, -102.4, -131.5, -157.1, -166.4, -158.2]}, "r²SCAN+rVV10_structure_in_the_second_hollow": {"cell_A": [[3.2329, -1.8665, 0.0], [3.2329, 1.8665, 0.0], [0.0, 0.0, 24.0]], "fractional_positions": {"S": "0.0000 0.0000 0.3097; 0.3333 0.3333 0.5650", "Zr": "0.3333 0.3333 0.3675; 0.0000 0.0000 0.6228", "Se": "0.6667 0.6667 0.4350; 0.6667 0.6667 0.6903"}}, "run_times": ["r²SCAN+rVV10 relaxation in VASP, 6 runs (3 to 6 atoms): 83 to 499 s each on 8 vCPUs (AMD EPYC, Intel Xeon).", "r²SCAN+rVV10 relaxation in VASP, 6 runs (6 atoms): 347 to 517 s each on 16 vCPUs (AMD EPYC, Intel Xeon).", "r²SCAN+rVV10 single point and bands in VASP, 2 runs (6 atoms): 74 to 139 s each on 16 vCPUs (AMD EPYC, Intel Xeon).", "r²SCAN+rVV10 single points in VASP, 2 runs (6 atoms): 489 to 512 s each on 8 vCPUs (AMD EPYC, Intel Xeon).", "rev-vdW-DF2 relaxation in VASP, 10 runs (3 to 6 atoms): 39 to 456 s each on 8 vCPUs (AMD EPYC, Intel Xeon).", "rev-vdW-DF2 single point and bands in VASP, 2 runs (6 atoms): 105 to 122 s each on 8 vCPUs (AMD EPYC).", "rev-vdW-DF2 single point and bands with spin–orbit coupling in VASP, 2 runs (6 atoms): 217 to 262 s each on 16 vCPUs (Intel Xeon).", "rev-vdW-DF2 single points in VASP, 2 runs (6 atoms): 205 to 225 s each on 8 vCPUs (AMD EPYC, Intel Xeon).", "optB86b-vdW relaxation in VASP, 10 runs (3 to 6 atoms): 27 to 444 s each on 8 vCPUs (AMD EPYC, Intel Xeon).", "optB86b-vdW single point and bands in VASP, 2 runs (6 atoms): 96 to 112 s each on 8 vCPUs (AMD EPYC, Intel Xeon).", "optB86b-vdW single points in VASP, 2 runs (6 atoms): 221 to 254 s each on 8 vCPUs (AMD EPYC).", "LDA relaxation in VASP, 10 runs (3 to 6 atoms): 19 to 523 s each on 8 vCPUs (AMD EPYC, Intel Xeon).", "LDA single point and bands in VASP, 2 runs (6 atoms): 87 to 102 s each on 8 vCPUs (AMD EPYC).", "LDA single points in VASP, 2 runs (6 atoms): 149 to 208 s each on 8 vCPUs (AMD EPYC, Intel Xeon).", "HSE06-D3(BJ) single point in VASP, 4 runs (6 atoms): 572 to 1,867 s each on 32 vCPUs (AMD EPYC, Intel Xeon).", "r²SCAN+rVV10 single points with spin in VASP, 2 runs (6 atoms): 454 to 520 s each on 8 vCPUs (AMD EPYC, Intel Xeon).", "r²SCAN+rVV10 single points of the layers, together and alone, in VASP, 2 runs (6 atoms): 136 to 192 s each on 8 vCPUs (AMD EPYC, Intel Xeon)."]}